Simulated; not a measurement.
{"formula": "AuSO4", "space_group": "C2/c", "property": "refractive index and optical absorption", "method": {"name": "r²SCAN by independent particles, moved to HSE06's gap, without excitons, local fields, phonons or spin–orbit coupling", "program": "dft", "known_error": "We have no test on magnets, and in our tests on 54 other crystals with direct gaps over 1.2 eV, it missed the refractive index measured below the gap by 3% on average."}, "notes": ["The onsets share the error of HSE06's gap. We have no test on such magnets, and in our tests on 44 magnetic insulators of 3d metals HSE06 missed the measured gap by 0.7 eV on average.", "Coordinates of k are in the reciprocal axes of the conventional cell.", "The remaining notes are on the crystal's structure and ground state.", "r²SCAN can choose the wrong magnetic order, or give one to a crystal that really has none."], "caution": "Some of these results are doubtful; see the notes after them.", "structure": {"cell": {"a": 8.063, "b": 5.197, "c": 8.284, "beta": 96.78}, "sites": [["Au", "4c", 0.25, 0.25, 0], ["S", "4e", 0, 0.0833, 0.25], ["O", "8f", 0.013, 0.2443, 0.104], ["O", "8f", 0.1534, 0.0779, 0.7755]], "relaxed_in": "r²SCAN", "starting_structure": "a calculated one from the Alexandria database"}, "values": {"refractive_index_at_long_wavelengths": 1.89, "electronic_permittivity": 3.58, "refractive_index_at_589_nm": 2.04, "refractive_index_at_589_nm_by_polarisation": {"along b": 1.89, "nearly perpendicular to the bc plane": 2.0, "at 4° from c": 2.23}, "birefringence_at_long_wavelengths": 0.222, "birefringence_at_589_nm": 0.344, "abbe_number": null, "onset_of_direct_absorption_at_1_per_μm_eV": 2.47, "onset_above_band_gap_eV": 0.07, "onset_of_direct_absorption_at_10_per_μm_eV": 2.48, "direct_absorption_at_589_nm_per_μm": 0, "efficiency_of_an_ideal_solar_cell_0.5_μm_thick_by_direct_absorption_percent": 6.0}, "ground_state": {"method": "r²SCAN", "program": "dft", "energy_above_hull_meV_per_atom": 68, "magnetic_order": "antiferromagnetic"}, "notes_on_the_results": {"notes": ["Every transition is moved up by 1.34 eV, which makes the least direct gap 2.47 eV, as in HSE06. The band gap in HSE06 is 2.40 eV, and without phonons nothing is absorbed between the two.", "The transition across r²SCAN's least direct gap, at the zone-boundary point k = (0.5, 0.5, 0), is weak: its Kane energy 2|p|²/m is 0.04 eV, as a mean over polarisations. No transition at that point up to 3.0 eV higher has a mean Kane energy of 1 eV. But absorption is strong just above that gap, so the transition across the least direct gap doesn't describe the edge.", "Up to 9 eV, the mean ε₂, smoothed by 0.1 eV, has peaks of 2.7 at 2.6 eV, 2.0 at 4.4 eV and 1.9 at 8.3 eV.", "The mean index rises by 0.3851 from 656 to 486 nm, for an Abbe number of 2.7, which doesn't count, since the crystal absorbs at or near those wavelengths.", "Sunlight (AM1.5G) offers 7.5 mA/cm² above the band gap of 2.40 eV, of which a film 500 nm thick on a mirror, with no reflection at its front, absorbs 3.1 by direct transitions. With only the radiative loss of a perfect absorber with that gap, a film's efficiency would be 6.0%. That is as uncertain as the absorption near the edge.", "The shift exceeds the gap that it corrects, so the strength of the absorption near the edge is uncertain. Where that absorption is strong, the index is uncertain too, even at long wavelengths. In a magnet one shift for all transitions is crude, and those within an ion's own shell, which colour many such crystals, are missing. Local fields, which are strong in a molecule or a molecular ion, would lower the index most along its bonds, and can halve the birefringence. If p, d or f levels of Au form a band edge, spin–orbit coupling mixes them, which can brighten a weak or forbidden transition, though not one that parity forbids.", "The remaining notes are on the crystal's structure and ground state.", "The crystal lies 68 meV per atom above another structure of this formula, a measured one (COD 1510264) in space group Pbca.", "Without a U, the gap in r²SCAN of a compound with moments on an open d shell can be several times too narrow."]}, "run_times": {"this_property": ["HSE06 single point with band energies (12 atoms, 48 k-points, bands at 6 k-points, spin-polarised): 18 s on 16 vCPUs (AMD EPYC).", "r²SCAN single point with independent-particle optics (12 atoms, 256 k-points, 87 bands, k·p interpolation between the k-points, spin-polarised): 68 s on 16 vCPUs (Intel Xeon).", "r²SCAN single point with independent-particle optics (12 atoms, 256 k-points, 1 k-point for the optics, 17 empty bands, spin-polarised): 60 s on 16 vCPUs (Intel Xeon).", "Together these used 39 vCPU-minutes."]}}